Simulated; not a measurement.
{"formula": "Ti4Co5Ni", "space_group": "P4/mmm", "property": "optical response and colour of a metal", "method": {"name": "r²SCAN", "program": "dft", "known_error": "In our tests on 21 metals, its reflectance near 633 nm missed the measured one by 4 percentage points in the median, but by 19 to 28 in copper, TiN and AuAl₂, and in an earlier test by 38 in VN."}, "notes": ["The spectrum is that of independent particles, without local fields or spin–orbit coupling. The free electrons' damping isn't calculated, but taken as 0.1 eV. The transitions between bands are smeared by 0.1 eV, and their lifetimes, which would smooth peaks and dips, are left out.", "A reflectance is a flat surface's at normal incidence, and the colour is that of its mirror reflection in daylight. They and ε are means over polarisations. The film is free-standing and has that mean ε, and the sunlight is AM1.5G. The sphere is far smaller than the wavelength, and a value for a range is a mean over photon energy.", "These are the figures of the magnetic order that is given, and can change much with that order. The plasma energy and colour can be far off if the moments are false. Its magnetic order, with its orbitals, has less symmetry than the structure, and so adds to any difference between polarisations. Domains, or warmth, would average that part out.", "The lowest plasmon is taken as the first energy at which ε₁ rises through zero with an ε₂ under 2, or under 5 if that zero is sharp. The strongest peak of energy loss can lie far higher. Over 8 eV ε₁ often grazes zero, so the plasmon can be many eV wide, and another zero could have counted. Its energy hasn't been tested against measurement.", "The remaining notes are on the crystal's structure and ground state.", "r²SCAN puts the magnetic metals Cr, Fe and Co too low in energy beside many of their compounds, so one that has been made can seem unstable, most of all where that element is among its competing phases.", "r²SCAN can give a metal moments that are too large, or that the real one lacks, and can choose the wrong order."], "caution": "The crystal's structure or ground state is in some doubt; see the notes after the results.", "structure": {"cell": {"a": 2.989, "c": 14.341}, "sites": [["Ti", "2g", 0, 0, 0.1046], ["Ti", "2g", 0, 0, 0.314], ["Co", "1c", 0.5, 0.5, 0], ["Co", "2h", 0.5, 0.5, 0.2081], ["Co", "2h", 0.5, 0.5, 0.4095], ["Ni", "1b", 0, 0, 0.5]], "relaxed_in": "r²SCAN", "starting_structure": "a calculated one from the Materials Project"}, "values": {"unscreened_plasma_energy_of_free_electrons_eV": 2.65, "least_unscreened_plasma_energy_over_polarisations_eV": 1.79, "polarisation_of_plasmon_and_onset": "across c", "lowest_plasmon_eV": 15.37, "interband_onset_eV": null, "reflectance_percent": {"450 nm": 56, "550 nm": 52, "633 nm": 51, "650 nm": 51}, "permittivity_at_633_nm": {"ε1": 13, "ε2": 23}, "interband_ε2": {"0.5 eV": 61, "0.75 eV": 40, "1 eV": 20, "1.25 eV": 18, "1.5 eV": 21, "2 eV": 23, "3 eV": 27, "5 eV": 9.5}, "colour_CIELAB": {"L*": 77, "a*": 0, "b*": -3, "C*": 3}, "sunlight_absorbed_by_an_opaque_piece_percent": 46, "daylight_through_a_10_nm_film_percent": 17, "width_of_hyperbolic_range_eV": 0.0, "absorption_of_a_small_sphere_in_water_um2_per_um3": {"400 to 700 nm": 8.1, "700 to 1350 nm": 4.7}, "mean_interband_ε2_from_800_to_2500_nm": 29}, "ground_state": {"method": "r²SCAN", "program": "dft", "energy_above_hull_meV_per_atom": 61, "magnetic_order": "ferrimagnetic", "kind_of_order_is_decided_in_this_method": false}, "notes_on_the_results": {"notes": ["The free electrons' plasma energy is 2.65 eV (3.0 across c and 1.8 along c). The plasmon is given for light polarised across c, where the crystal conducts best. That polarisation's ε₁ first rises through zero at 1.00 eV, but with an ε₂ of 21 that is too damped to count as a plasmon. The lowest zero that is sharp, or has little loss, is the plasmon at 15.37 eV.", "Up to 8 eV, the mean ε₂ of the transitions between bands has a local peak of 27 at 2.9 eV. For light polarised across c, the ε₂ of the transitions between bands is already over 1 at 0.3 eV, the lowest energy that is looked at, so no onset is given. A clear window, in which it stays under 1 just above the plasmon, is looked for only where the plasmon lies under 5 eV.", "At 633 nm, depending on the polarisation, it reflects 51% across c and 53% along c, a contrast of 2 points.", "Between 0.5 and 5 eV, a small sphere of it in water absorbs with its most prominent peak at 1.04 eV, where its cross-section for each volume is 5.2 μm² per μm³ and ε is 2.1 + 19i for the polarisation that absorbs most. By 5 eV that cross-section has risen further, to 54. The sphere's plasmon needs ε₁ near −3.5 and a small ε₂.", "From 0.3 eV, the lowest energy that is looked at, to 0.66 eV, ε₁ is negative for one polarisation and positive for another, and that is the widest of several such stretches. But to count as hyperbolic it has to be larger in size than ε₂ in both, and no such range is 0.05 eV wide. Within that stretch it comes nearest at 0.30 eV, where ε is −94 + 144i across c and 48 + 109i along c.", "The remaining notes are on the crystal's structure and ground state.", "The magnetic order is undecided, since the lowest states are too close to rank with confidence.", "In its magnetic order, a distortion shifts atoms by up to 0.03 Å, which is averaged out in the structure that is given."]}, "run_times": {"this_property": ["r²SCAN single point with independent-particle optics (10 atoms, 676 k-points, 338-point k-mesh for the optics, 170 bands, k·p interpolation between the k-points, spin-polarised): 5.8 min on 4 vCPUs (AMD EPYC)."]}}